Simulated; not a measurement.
{"formula": "Co2FeAl", "space_group": "P4/mmm", "property": "optical response and colour of a metal", "method": {"name": "r²SCAN", "program": "dft", "known_error": "In our tests on 21 metals, its reflectance near 633 nm missed the measured one by 4 percentage points in the median, but by 19 to 28 in copper, TiN and AuAl₂, and in an earlier test by 38 in VN."}, "notes": ["The spectrum is that of independent particles, without local fields or spin–orbit coupling. The free electrons' damping isn't calculated, but taken as 0.1 eV. The transitions between bands are smeared by 0.1 eV, and their lifetimes, which would smooth peaks and dips, are left out.", "A reflectance is a flat surface's at normal incidence, and the colour is that of its mirror reflection in daylight. They and ε are means over polarisations. The film is free-standing and has that mean ε, and the sunlight is AM1.5G. The sphere is far smaller than the wavelength, and a value for a range is a mean over photon energy.", "These are the figures of the magnetic order that is given, and can change much with that order. The plasma energy and colour can be far off if the moments are false.", "The lowest plasmon is taken as the first energy at which ε₁ rises through zero with an ε₂ under 2, or under 5 if that zero is sharp. The strongest peak of energy loss can lie far higher. Over 8 eV ε₁ often grazes zero, so the plasmon can be many eV wide, and another zero could have counted. Its energy hasn't been tested against measurement.", "The remaining notes are on the crystal's structure and ground state.", "r²SCAN puts the magnetic metals Cr, Fe and Co too low in energy beside many of their compounds, so one that has been made can seem unstable, most of all where that element is among its competing phases.", "r²SCAN can give a metal moments that are too large, or that the real one lacks, and can choose the wrong order."], "structure": {"cell": {"a": 2.843, "c": 5.649}, "sites": [["Co", "2g", 0, 0, 0.241], ["Fe", "1c", 0.5, 0.5, 0], ["Al", "1d", 0.5, 0.5, 0.5]], "relaxed_in": "r²SCAN", "starting_structure": "a calculated one from the Open Quantum Materials Database"}, "values": {"unscreened_plasma_energy_of_free_electrons_eV": 5.31, "least_unscreened_plasma_energy_over_polarisations_eV": 5.23, "polarisation_of_plasmon_and_onset": "none, as they are those of the mean ε", "lowest_plasmon_eV": 17.56, "interband_onset_eV": null, "reflectance_percent": {"450 nm": 52, "550 nm": 60, "633 nm": 55, "650 nm": 53}, "permittivity_at_633_nm": {"ε1": 11, "ε2": 29}, "interband_ε2": {"0.5 eV": 11, "0.75 eV": 37, "1 eV": 14, "1.25 eV": 16, "1.5 eV": 15, "2 eV": 29, "3 eV": 17, "5 eV": 6.5}, "colour_CIELAB": {"L*": 81, "a*": -4, "b*": 5, "C*": 6}, "sunlight_absorbed_by_an_opaque_piece_percent": 43, "daylight_through_a_10_nm_film_percent": 16, "width_of_hyperbolic_range_eV": 0.0, "absorption_of_a_small_sphere_in_water_um2_per_um3": {"400 to 700 nm": 12, "700 to 1350 nm": 6.6}, "mean_interband_ε2_from_800_to_2500_nm": 20}, "ground_state": {"method": "r²SCAN", "program": "dft", "energy_above_hull_meV_per_atom": 34, "magnetic_order": "ferromagnetic"}, "notes_on_the_results": {"notes": ["The free electrons' plasma energy is 5.31 eV (5.2 across c and 5.5 along c). The mean ε₁ first rises through zero at 1.20 eV, but with an ε₂ of 17 that is too damped to count as a plasmon. The lowest zero that is sharp, or has little loss, is the plasmon at 17.56 eV.", "Up to 8 eV, the mean ε₂ of the transitions between bands has local peaks of 41 at 0.7 eV, 29 at 2.1 eV and 8.7 at 6.6 eV. It is already over 1 at 0.3 eV, the lowest energy that is looked at, so no onset is given. A clear window, in which it stays under 1 just above the plasmon, is looked for only where the plasmon lies under 5 eV.", "At 633 nm, depending on the polarisation, it reflects 53% across c and 59% along c, a contrast of 5 points by the unrounded values.", "Between 0.5 and 5 eV, a small sphere of it in water absorbs with its most prominent peak at 1.23 eV, where its cross-section for each volume is 10 μm² per μm³ and ε is −2.9 + 6.3i for the polarisation that absorbs most. By 5 eV that cross-section has risen further, to 69. The sphere's plasmon needs ε₁ near −3.5 and a small ε₂.", "From 2.44 eV to 3.17 eV, ε₁ is negative for one polarisation and positive for another, and that is the widest of several such stretches. But to count as hyperbolic it has to be larger in size than ε₂ in both, and no such range is 0.05 eV wide. Within that stretch it comes nearest at 2.58 eV, where ε is −5.3 + 17i across c and 4.7 + 15i along c.", "The remaining notes are on the crystal's structure and ground state.", "The crystal lies 34 meV per atom above another structure of this formula, one from the Materials Project in space group Fm-3m."]}, "run_times": {"this_property": ["r²SCAN single point with independent-particle optics (4 atoms, 4,624 k-points, 31 empty bands, spin-polarised): 16 min on 4 vCPUs (AMD EPYC)."]}}